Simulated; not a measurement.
{"step": "SiH2(CH3)2* → SiH(CH3)2* + H*", "face": "Cu(111)", "about": "Part of a network of reactions for the thermal atomic layer deposition of Cu on itself. The slab was cut from the crystal at rev-vdW-DF2's lattice (a = 3.608 Å), and is 6.2 Å thick, with its lowest 50% of atoms held. In rev-vdW-DF2's tests of this slab with Cl, CO and an adatom, a finer k-mesh than the energies' moved an energy of adsorption by up to 0.02 eV (1.4%), a wider cell (where the site was the same) by 0.03 eV (2.2%), and more held layers by 0.04 eV (3.0%), where the percentages are of those energies' mean size.", "method": "Plane-wave PAW DFT in our DFT code. rev-vdW-DF2 made the structures and vibrations, from starts that learned potentials proposed, and r²SCAN+rVV10, optB88-vdW and RPBE are single points on those structures. optB88-vdW is close kin to rev-vdW-DF2, so their agreement shows little, and RPBE has no dispersion, so it binds large fragments too weakly. A star marks what is adsorbed. Each fragment is alone in its cell on a clean face, where a film that grows is crowded and rough. Energies are electronic, with no zero-point energy unless they say so. The slab is Cu64, with its lowest 32 atoms held, in a cell of 0.90 nm² by 25 Å, with a dipole correction. Its k-mesh is 2×2 shifted for structures and 4×4 shifted for energies, which are extrapolated from a Gaussian smearing of 0.2 eV. Each energy had a search for lower electronic states. rev-vdW-DF2's also tested for a magnet, and the other methods have spin only where it found one. Wavenumbers are with the slab held still, so by the reduced mass the stretch of a bond to one of its atoms is too low, by up to about half where that atom is much the lighter. Reactants and products are each at their lowest found, and apart, from runs that aren't among those timed here. For a metal complex that any cycle doses, a whole silane, H2, O2, O3 and N2O, that is only among the forms in which it lands from the gas. Free molecules and solids were relaxed in rev-vdW-DF2 too, in cells and meshes of their own, and each method has one cutoff for them and the slab. Atoms count as bonded within 1.22 times the sum of their covalent radii plus 0.1 Å, and hollows of different stacking aren't told apart.", "search": "The learned potential PET-MAD began 18 scans and 40 guesses with the bonds half made, and refined the lowest, which it also tried at 24 other places. Another learned potential climbed from 32 copies of the lowest tops. DFT tried 1 of the lowest paths, and a lower one may exist. Moves between sites and conformers are taken to be faster than the step. One calculator jumped between all these structures, which is the likely cause of any warning on its trajectory's energy.", "known_errors": ["Against 15 barriers of small molecules on Ru, Rh, Ir and NiAl, derived from measurements (three are those of functionals that match molecular beams, one of them RPBE), the mean absolute error was 0.41 eV (46% of the mean size) in rev-vdW-DF2, 0.50 (55%) in r²SCAN+rVV10, 0.35 (39%) in optB88-vdW and 0.16 (18%) in RPBE. On average rev-vdW-DF2 put the 7 from the gas 0.56 eV (77%) too low, the 5 splittings on the surface 0.29 eV (31%) too low and the 3 recombinations 0.28 eV (22%) too high. In rev-vdW-DF2, 29 differences between them of over 0.2 eV (0.87 on average) were 58% off, and 86% had the right sign. So rev-vdW-DF2 missed our pass mark (0.2 eV and 25%, with differences under 50% off and 85% right in sign). RPBE met it. Trends between faces are barely tested. No measured case had a halogen, a precursor or a large ligand, or was on Mo or a silicide.", "A random 162 steps were searched again on PET-MAD alone, about three times as hard and from another seed. In rev-vdW-DF2 its top was over 0.1 eV lower (about 14% of a typical barrier) in 24, and that much higher in 11. Only 10 of the lower ones were converged saddles that lead to the products, and those were at most 0.5 eV lower.", "As a test of the program alone, VASP made r²SCAN+rVV10 single points on the same structures for 1099 steps of smaller fragments without spin. Its barriers differed from our DFT code's by a mean 0.004 eV (0.6% of their mean size), and by at most 0.03."], "outcome": "The top is a saddle that was converged on DFT's forces, with a negative curvature along its mode. DFT relaxations from its two sides gave the structures before and after it. Those could stop at 0.05 eV/Å, so either may be a shelf and no true minimum.", "top_above_the_reactants_eV": {"rev-vdW-DF2": 0.07, "r²SCAN+rVV10": 0.03, "optB88-vdW": 0.11, "RPBE": 0.12, "range": "0.09 eV, of values near zero (0.08 eV without RPBE)"}, "top_above_the_free_molecule_eV": {"rev-vdW-DF2": -0.41, "r²SCAN+rVV10": -0.8, "optB88-vdW": -0.31, "RPBE": 0.54, "range": "1.34 eV, 260% of their mean size (0.49 eV without RPBE)", "signs": "differ, but only by RPBE's"}, "reaction_energy_eV": {"rev-vdW-DF2": -0.34, "r²SCAN+rVV10": -0.42, "optB88-vdW": -0.33, "RPBE": -0.34, "range": "0.09 eV, 25% of their mean size (0.09 eV without RPBE)", "signs": "agree"}, "rates": {"about": "By transition-state theory, at kT/h over the highest in free energy of the top and the two sides, with no tunnelling, diffusion or count of equivalent paths. Where two fragments meet, a constant is per site, and is to be multiplied by both coverages. The adsorbate's atoms vibrate harmonically on a rigid slab, with imaginary modes and those under 50 cm⁻¹ raised to that, which understates the entropy of what is loosely bound.", "°C": [200, 300, 400], "forward": {"rev-vdW-DF2_zero_point_change_to_the_top_eV": -0.07, "rev-vdW-DF2_prefactor_over_the_top_at_300_°C_per_s": "2.4e+12", "log10_rate_constant_per_s": {"rev-vdW-DF2": [12.3, 12.4, 12.4], "r²SCAN+rVV10": [12.8, 12.8, 12.8], "optB88-vdW": [11.9, 12.0, 12.1], "RPBE": [11.8, 12.0, 12.1], "range": [1.0, 0.8, 0.7], "range_without_RPBE": [0.9, 0.8, 0.7]}}, "backward": {"rev-vdW-DF2_zero_point_change_to_the_top_eV": -0.05, "rev-vdW-DF2_prefactor_over_the_top_at_300_°C_per_s": "1.4e+13", "log10_rate_constant_per_s": {"rev-vdW-DF2": [9.2, 9.9, 10.5], "r²SCAN+rVV10": [8.9, 9.7, 10.3], "optB88-vdW": [9.0, 9.8, 10.3], "RPBE": [8.7, 9.6, 10.2], "range": [0.5, 0.3, 0.3], "range_without_RPBE": [0.3, 0.2, 0.2]}}, "from_the_gas": {"about": "Of an ideal gas that is trapped at every collision, and then either leaves or takes this step, on 15 sites a nm².", "collisions_per_site_and_s_at_10_Pa": [10000.0, 9500.0, 8700.0], "log10_chance_per_collision": {"rev-vdW-DF2": [0.0, -0.1, -0.2], "r²SCAN+rVV10": [0.0, 0.0, 0.0], "optB88-vdW": [-0.1, -0.4, -0.6], "RPBE": [-8.6, -7.6, -6.9], "range": [8.6, 7.6, 6.9], "range_without_RPBE": [0.1, 0.4, 0.6]}}}, "in_rev-vdW-DF2": {"apart": {"SiH2(CH3)2*": "Si to 2 Cu; H to 1 Cu (×2)", "SiH(CH3)2*": "Si to 2 Cu; H to 1 Cu", "H*": "H to 3 Cu"}, "along_the_path": {"before": {"eV_against_the_top_on_the_structures_mesh": -0.05, "parting_Si5–H6_Å": 1.66, "bonded": "Si to 2 Cu; H to 1 Cu (×2)"}, "top": {"eV_against_the_top_on_the_structures_mesh": 0.0, "parting_Si5–H6_Å": 1.96, "bonded": "Si to 2 Cu; H to 1 Cu (×2)"}, "after": {"eV_against_the_top_on_the_structures_mesh": -0.31, "parting_Si5–H6_Å": 2.99, "bonded": "Si to 2 Cu; H to 3 Cu; H to 1 Cu"}}, "at_the_top": {"bonds_to_the_slab_Å": {"Si5–Cu(s)": [2.34, 2.44], "H6–Cu(s)": [1.57], "H7–Cu(s)": [1.67]}, "own_bonds_Å": {"C1–Si5": 1.89, "Si5–H7": 1.65, "Si5–C8": 1.89}, "bader_charge_e": -0.01, "bader_charges_e": {"C1": -0.71, "Si5": 2.11, "C8": -0.71}, "work_function_eV": {"clean": 5.02, "with_it": 4.29}, "d_band_centre_of_the_bonded_atoms_when_clean_eV": -2.44, "largest_move_of_a_slab_atom_Å": 0.12, "wavenumbers_cm-1": "468i 48 88 94 105 130 139 180 235 267 369 544 637 673 739 760 769 828 1204 1226 1237 1332 1386 1388 1394 1402 1554 2923 2925 2997 2998 3009 3010", "structure_Å": "C1 0.00 0.00 3.17; H2 -0.58 -0.86 3.54; H3 0.41 0.55 4.03; H4 -0.69 0.67 2.62; Si5 1.42 -0.61 2.08; H6 0.51 -2.22 1.44; H7 2.22 0.80 1.78; C8 2.66 -1.52 3.17; H9 2.21 -2.44 3.56; H10 2.95 -0.88 4.01; H11 3.57 -1.80 2.62; Cu(s) 2.13 0.65 0.12; Cu(s) 0.84 -1.59 0.03"}}, "notes": ["In RPBE the reactant lies above the free molecule at this structure, so that method's rates here mean little."], "run_times": ["a search for a fragment's poses with the learned potential PET-MAD (75 atoms): 565 s on 16 vCPUs (AMD EPYC).", "a search for a step's saddles with the learned potential PET-MAD (75 atoms): 1,690 s on 16 vCPUs (Intel Xeon).", "rev-vdW-DF2 search for a saddle and its ends in our DFT code, with the learned potential PET-MAD choosing the steps (75 atoms): 661 s on 16 vCPUs (Intel Xeon).", "rev-vdW-DF2 relaxation of a slab in our DFT code (64 atoms): 33 s on 16 vCPUs (AMD EPYC).", "rev-vdW-DF2 single point on a slab in our DFT code, with a search for lower electronic states, 3 runs (64 to 75 atoms): 22 to 584 s each on 16 vCPUs (AMD EPYC).", "r²SCAN+rVV10 single point on a slab in our DFT code, with a search for lower electronic states, 2 runs (64 to 75 atoms): 210 to 977 s each on 16 vCPUs (AMD EPYC, Intel Xeon).", "optB88-vdW single point on a slab in our DFT code, with a search for lower electronic states, 2 runs (64 to 75 atoms): 71 to 73 s each on 16 vCPUs (AMD EPYC, Intel Xeon).", "RPBE single point on a slab in our DFT code, with a search for lower electronic states, 2 runs (64 to 75 atoms): 50 to 232 s each on 16 vCPUs (AMD EPYC, Intel Xeon).", "searches for saddles and their ends with a learned potential, and not DFT (75 atoms): 16 s on one shared H100.", "rev-vdW-DF2 force constants of an adsorbate by finite differences in our DFT code, 2 runs (75 atoms): 340 to 733 s each on 16 vCPUs (AMD EPYC)."]}